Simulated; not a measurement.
{"material": "SrSi on 4H-SiC(0001)", "family": "contacts to silicon carbide", "design": {"semiconductor": "4H-SiC", "face": "(0001)", "contact": "SrSi"}, "name": "SrSi on 4H-SiC(0001)", "semiconductor": "4H-SiC", "semiconductor_face": "(0001)", "contact": "SrSi", "contact_structure": "relaxed from COD 1538529", "contact_space_group": "Cmcm", "spin": "none, so any magnetic order is left out", "terminating_element": null, "segregated_element": null, "method": "Periodic cells of alternating semiconductor and contact, each with two interfaces and its own orientation of the contact, which takes the strain. The learned potential PET-MAD chose each cell's endings and arrangement. Our DFT code then relaxed all but the semiconductor's middle in r²SCAN (PAW, 480 eV). A barrier joins r²SCAN's Fermi level to the bulk's HSE06 band edges through the electrostatic potential in that middle, with spin–orbit coupling in the valence edge. It is the named face's, and the interface energy is the mean of that face's and the opposite one's. The interface energy is against the bulk semiconductor and the strained contact, whose strain energy is the learned potential's, at the chemical potentials given, and against the pure element for any added atoms. A relaxation has settled once its forces are under 0.12 eV/Å and the next step promises under 0.03 eV, or once they are under 0.35 eV/Å and two steps have gained under 0.03 eV.", "check_against_measurements": {"summary": "This method failed its comparison with measurements on such contacts. Against 8 published barriers of cleanly laid or reacted contacts on bare 6H-SiC, it was 0.39 eV off (root mean square), and 0.18 eV too high on average. Seven more, on oxygen-covered 3C-SiC, were 0.71 eV too low. Over all 15, the difference between two contacts was 0.51 eV off, which is worse than the 0.41 eV of predicting none, and had the right sign in only 12 of 23 pairs that differ by 0.2 eV or more. Most compounds, and interface energies, are unchecked. The calculated gaps are 0.11 to 0.14 eV under the measured ones in Hara's thesis (Kyoto University). So these values are this method's, and aren't known to be a real contact's.", "properties": {}}, "notes": ["with one cell, the barrier is that of the arrangement found, and another search could give a different one", "on this polar face the barrier is rough, as the potential's slope in the semiconductor's middle is followed in a straight line to the face", "every interface is clean and at 0 K; the search lets the outer 3 to 4 Å of each crystal mix, which for a reactive metal can take up most or all of the contact, as that may be only 11 Å thick", "the search is short and can miss the lowest arrangement, and the barriers have no image lowering or band bending", "the k-mesh is shifted to leave out the zone's centre, so states at a band's very edge aren't sampled; a negative barrier means that the Fermi level lies in the band, and its size is rough", "VASP supplied the band edges' small steps from the k-mesh to the true extrema, and the spin–orbit shift", "the cells aren't all stoichiometric, so the interface energy can hang on the chemical potentials, which are in the middle of any range that the two crystals allow; in some pairs it moves by more than 1 J/m² over that range", "the search could add or remove outer atoms, so the element that meets the contact needn't be the one that usually ends this face"], "electron_barrier_eV": 0.74, "hole_barrier_eV": 2.39, "hse06_band_gap_eV": 3.14, "interface_energy_J_per_m2": 1.85, "values_are": "means over the cells", "cells_without_a_result": 0, "barrier_standard_error_eV": 0.27, "barrier_standard_error_is": "from the 0.27 eV by which such a contact's cells usually scatter", "chemical_potentials_against_the_elements_eV": {"Si": -0.36, "C": -0.36, "Sr": -0.75}, "cells": [{"contact_face": "(010)", "contact_strains_percent": [-1.5, -4.4], "area_angstrom2": 73.7, "formula": "C81Si104Sr24", "electron_barrier_eV": 0.74, "hole_barrier_eV": 2.39, "interface_energy_J_per_m2": 1.85, "rough_electron_barrier_at_the_opposite_face_eV": 1.38, "k_mesh": [4, 4, 1], "largest_force_eV_per_angstrom": 0.101, "relaxation_settled": true, "thickest_mixed_layer_angstrom": 0.0, "contact_atoms": 47, "contact_atoms_over_3.6_angstrom_from_the_semiconductors": 32, "structure_from_the_learned_potential": {"lattice_angstrom": [[9.227, 0.0, 0.0], [-4.614, 7.991, 0.0], [3.855, -0.432, 40.445]], "species": ["Sr", "Sr", "Sr", "Sr", "Si", "Si", "Si", "C", "C", "C", "C", "C", "C", "C", "C", "C", "Si", "Si", "Si", "Si", "Si", "Si", "Si", "Si", "Si", "C", "C", "C", "C", "C", "C", "C", "C", "C", "Si", "Si", "Si", "Si", "Si", "Si", "Si", "Si", "Si", "C", "C", "C", "C", "C", "C", "C", "C", "C", "Si", "Si", "Si", "Si", "Si", "Si", "Si", "Si", "Si", "C", "C", "C", "C", "C", "C", "C", "C", "C", "Si", "Si", "Si", "Si", "Si", "Si", "Si", "Si", "Si", "C", "C", "C", "C", "C", "C", "C", "C", "C", "Si", "Si", "Si", "Si", "Si", "Si", "Si", "Si", "Si", "C", "C", "C", "C", "C", "C", "C", "C", "C", "Si", "Si", "Si", "Si", "Si", "Si", "Si", "Si", "Si", "C", "C", "C", "C", "C", "C", "C", "C", "C", "Si", "Si", "Si", "Si", "Si", "Si", "Si", "Si", "Si", "C", "C", "C", "C", "C", "C", "C", "C", "C", "Si", "Si", "Si", "Si", "Si", "Si", "Si", "Si", "Si", "C", "C", "C", "C", "C", "C", "C", "C", "C", "Si", "Si", "Si", "Si", "Si", "Si", "Si", "Si", "Si", "Si", "Si", "Si", "Si", "Sr", "Sr", "Sr", "Sr", "Sr", "Sr", "Sr", "Sr", "Si", "Si", "Si", "Si", "Si", "Si", "Si", "Si", "Sr", "Sr", "Sr", "Sr", "Sr", "Sr", "Sr", "Sr", "Si", "Si", "Si", "Si", "Si", "Si", "Si", "Si", "Sr", "Sr", "Sr", "Sr"], "cartesian_positions_angstrom": [[2.621, 7.318, -12.66], [-2.644, 7.324, -12.654], [6.433, 3.611, -12.562], [2.785, 3.61, -12.563], [-0.003, 5.152, -12.3], [-0.006, 2.677, -11.96], [4.607, 0.874, -11.581], [4.61, 2.574, -10.477], [-3.052, 5.317, -10.452], [3.045, 5.316, -10.454], [1.418, 2.666, -10.417], [-1.423, 2.666, -10.417], [3.162, 0.061, -10.394], [6.06, 0.062, -10.398], [4.611, 7.946, -10.396], [-0.003, 5.361, -10.38], [4.61, 4.482, -9.886], [-3.102, 7.057, -9.795], [3.096, 7.056, -9.797], [1.529, 4.472, -9.776], [-1.535, 4.473, -9.777], [2.998, 1.801, -9.761], [6.224, 1.801, -9.762], [-0.001, 7.083, -9.705], [-0.002, 1.66, -9.671], [4.612, 4.423, -7.934], [-3.056, 7.101, -7.887], [3.054, 7.101, -7.888], [3.055, 1.794, -7.881], [6.17, 1.794, -7.882], [1.53, 4.436, -7.875], [-1.534, 4.436, -7.876], [-0.001, 7.1, -7.842], [-0.002, 1.755, -7.817], [4.612, 6.204, -7.28], [3.076, 3.568, -7.255], [6.15, 3.567, -7.255], [4.613, 0.9, -7.256], [-0.001, 3.546, -7.236], [1.537, 6.205, -7.232], [-1.539, 6.205, -7.232], [7.684, 0.874, -7.224], [1.541, 0.874, -7.224], [1.539, 6.213, -5.342], [4.614, 0.894, -5.36], [3.077, 3.555, -5.355], [4.614, 6.213, -5.371], [7.684, 0.883, -5.339], [6.151, 3.555, -5.356], [-1.538, 6.213, -5.342], [1.544, 0.883, -5.339], [0.0, 3.549, -5.343], [3.078, 7.098, -4.725], [6.15, 1.779, -4.725], [4.614, 4.44, -4.729], [-3.077, 7.098, -4.725], [0.0, 1.773, -4.723], [-1.537, 4.438, -4.723], [0.0, 7.104, -4.727], [3.078, 1.779, -4.725], [1.538, 4.437, -4.723], [3.076, 7.103, -2.836], [6.152, 1.776, -2.836], [4.614, 4.44, -2.836], [-3.076, 7.103, -2.836], [0.0, 1.776, -2.836], [-1.538, 4.44, -2.836], [0.0, 7.103, -2.836], [3.076, 1.776, -2.836], [1.538, 4.44, -2.836], [0.0, 0.0, -2.205], [7.69, 2.664, -2.205], [6.152, 5.327, -2.205], [-1.538, 7.991, -2.205], [1.538, 2.664, -2.205], [0.0, 5.327, -2.205], [1.538, 7.991, -2.205], [4.614, 2.664, -2.205], [3.076, 5.327, -2.205], [0.0, 0.0, -0.312], [7.69, 2.664, -0.312], [6.152, 5.327, -0.312], [-1.538, 7.991, -0.312], [1.538, 2.664, -0.312], [0.0, 5.327, -0.312], [1.538, 7.991, -0.312], [4.614, 2.664, -0.312], [3.076, 5.327, -0.312], [3.076, 7.103, 0.312], [6.152, 1.776, 0.312], [4.614, 4.44, 0.312], [-3.076, 7.103, 0.312], [0.0, 1.776, 0.312], [-1.538, 4.44, 0.312], [0.0, 7.103, 0.312], [3.076, 1.776, 0.312], [1.538, 4.44, 0.312], [3.076, 7.103, 2.199], [6.152, 1.776, 2.199], [4.614, 4.44, 2.199], [-3.076, 7.103, 2.199], [0.0, 1.776, 2.199], [-1.538, 4.44, 2.199], [0.0, 7.103, 2.199], [3.076, 1.776, 2.199], [1.538, 4.44, 2.199], [1.538, 6.215, 2.83], [4.614, 0.888, 2.83], [3.076, 3.552, 2.83], [4.614, 6.215, 2.83], [7.69, 0.888, 2.83], [6.152, 3.552, 2.83], [-1.538, 6.215, 2.83], [1.538, 0.888, 2.83], [0.0, 3.552, 2.83], [1.538, 6.225, 4.734], [4.618, 0.882, 4.725], [3.075, 3.553, 4.733], [4.619, 6.218, 4.736], [7.687, 0.881, 4.725], [6.152, 3.555, 4.73], [-1.541, 6.217, 4.736], [1.538, 0.89, 4.724], [0.003, 3.554, 4.733], [3.083, 7.099, 5.359], [6.153, 1.778, 5.335], [4.611, 4.441, 5.35], [-3.075, 7.116, 5.359], [-0.008, 1.768, 5.333], [-1.534, 4.44, 5.349], [-0.007, 7.1, 5.359], [3.085, 1.767, 5.333], [1.539, 4.456, 5.345], [-0.013, 1.763, 7.223], [3.091, 1.763, 7.222], [6.153, 1.78, 7.222], [3.089, 7.093, 7.273], [-0.012, 7.092, 7.273], [-3.075, 7.133, 7.268], [1.539, 4.468, 7.25], [-1.534, 4.44, 7.251], [4.611, 4.44, 7.252], [1.539, 2.666, 7.749], [1.538, 7.996, 7.83], [-3.075, 5.349, 7.838], [4.62, 2.656, 7.851], [7.686, 2.657, 7.851], [3.081, 0.006, 7.914], [-0.004, 0.006, 7.914], [3.087, 5.322, 7.91], [-0.01, 5.321, 7.91], [1.538, 2.674, 9.57], [1.537, 8.0, 9.68], [-3.076, 5.377, 9.689], [4.618, 2.645, 9.771], [7.686, 2.647, 9.771], [3.088, 0.012, 9.908], [-0.015, 0.012, 9.908], [-0.026, 5.3, 9.918], [3.101, 5.301, 9.92], [0.068, 1.844, 10.328], [3.007, 1.844, 10.328], [0.086, 7.118, 10.455], [2.988, 7.118, 10.457], [6.152, 1.742, 10.444], [1.537, 4.355, 10.413], [4.735, 4.404, 10.387], [-1.659, 4.406, 10.391], [-3.077, 7.078, 10.528], [1.531, 2.732, 12.291], [1.529, 7.192, 12.505], [6.148, 4.094, 12.416], [-3.081, 6.693, 12.874], [3.49, 5.048, 13.293], [-0.432, 5.046, 13.309], [8.437, 0.969, 13.324], [3.846, 0.969, 13.324], [1.532, 2.996, 15.997], [6.145, 3.103, 15.908], [1.533, 7.057, 15.98], [-3.083, 7.005, 15.958], [-0.758, 5.032, 16.854], [3.817, 5.031, 16.852], [3.849, 1.053, 16.847], [8.436, 1.055, 16.848], [-0.778, 3.042, 18.297], [3.838, 3.04, 18.296], [-0.764, 7.038, 18.295], [3.825, 7.039, 18.295], [6.141, 5.042, 19.181], [1.531, 5.038, 19.194], [1.529, 1.034, 19.187], [6.142, 1.053, 19.185], [-0.775, 3.025, 21.753], [3.84, 3.036, 21.778], [-0.773, 7.043, 21.758], [3.837, 7.027, 21.776], [6.132, 5.033, 22.637], [1.543, 5.033, 22.641], [1.529, 1.038, 22.655], [6.144, 1.037, 22.659], [6.148, 3.025, 24.09], [1.53, 3.025, 24.089], [-3.076, 7.042, 24.09], [1.528, 7.04, 24.095], [3.839, 5.004, 25.1], [-0.777, 5.032, 24.823], [8.453, 0.991, 25.026], [3.838, 1.101, 25.061]]}, "structure_relaxed_in_r2scan": {"lattice_angstrom": [[9.227, 0.0, 0.0], [-4.614, 7.991, 0.0], [3.844, -0.405, 40.49]], "species": ["Sr", "Sr", "Sr", "Sr", "Si", "Si", "Si", "C", "C", "C", "C", "C", "C", "C", "C", "C", "Si", "Si", "Si", "Si", "Si", "Si", "Si", "Si", "Si", "C", "C", "C", "C", "C", "C", "C", "C", "C", "Si", "Si", "Si", "Si", "Si", "Si", "Si", "Si", "Si", "C", "C", "C", "C", "C", "C", "C", "C", "C", "Si", "Si", "Si", "Si", "Si", "Si", "Si", "Si", "Si", "C", "C", "C", "C", "C", "C", "C", "C", "C", "Si", "Si", "Si", "Si", "Si", "Si", "Si", "Si", "Si", "C", "C", "C", "C", "C", "C", "C", "C", "C", "Si", "Si", "Si", "Si", "Si", "Si", "Si", "Si", "Si", "C", "C", "C", "C", "C", "C", "C", "C", "C", "Si", "Si", "Si", "Si", "Si", "Si", "Si", "Si", "Si", "C", "C", "C", "C", "C", "C", "C", "C", "C", "Si", "Si", "Si", "Si", "Si", "Si", "Si", "Si", "Si", "C", "C", "C", "C", "C", "C", "C", "C", "C", "Si", "Si", "Si", "Si", "Si", "Si", "Si", "Si", "Si", "C", "C", "C", "C", "C", "C", "C", "C", "C", "Si", "Si", "Si", "Si", "Si", "Si", "Si", "Si", "Si", "Si", "Si", "Si", "Si", "Sr", "Sr", "Sr", "Sr", "Sr", "Sr", "Sr", "Sr", "Si", "Si", "Si", "Si", "Si", "Si", "Si", "Si", "Sr", "Sr", "Sr", "Sr", "Sr", "Sr", "Sr", "Sr", "Si", "Si", "Si", "Si", "Si", "Si", "Si", "Si", "Sr", "Sr", "Sr", "Sr"], "cartesian_positions_angstrom": [[2.667, 7.262, -12.671], [-2.686, 7.26, -12.662], [6.402, 3.617, -12.551], [2.825, 3.621, -12.546], [-0.004, 5.158, -12.302], [-0.002, 2.707, -11.942], [4.613, 0.86, -11.577], [4.612, 2.579, -10.479], [-3.048, 5.318, -10.445], [3.044, 5.317, -10.445], [1.426, 2.666, -10.417], [-1.428, 2.666, -10.417], [3.162, 0.062, -10.413], [6.062, 0.062, -10.413], [4.612, 7.946, -10.399], [-0.002, 5.368, -10.359], [4.612, 4.488, -9.886], [-3.106, 7.058, -9.796], [3.104, 7.057, -9.799], [1.527, 4.479, -9.77], [-1.53, 4.479, -9.77], [3.009, 1.802, -9.759], [6.216, 1.801, -9.759], [-0.001, 7.088, -9.697], [-0.001, 1.662, -9.68], [4.613, 4.422, -7.932], [-3.051, 7.106, -7.89], [3.05, 7.106, -7.891], [3.055, 1.795, -7.88], [6.171, 1.795, -7.88], [1.529, 4.437, -7.867], [-1.53, 4.437, -7.867], [-0.001, 7.105, -7.837], [-0.0, 1.758, -7.822], [4.613, 6.207, -7.288], [3.076, 3.568, -7.254], [6.151, 3.568, -7.255], [4.613, 0.904, -7.258], [-0.0, 3.548, -7.235], [1.537, 6.208, -7.233], [-1.537, 6.208, -7.233], [7.686, 0.878, -7.228], [1.541, 0.878, -7.227], [1.538, 6.213, -5.341], [4.614, 0.896, -5.358], [3.078, 3.555, -5.353], [4.614, 6.214, -5.372], [7.685, 0.884, -5.339], [6.15, 3.555, -5.353], [-1.537, 6.213, -5.341], [1.543, 0.884, -5.339], [0.0, 3.55, -5.34], [3.076, 7.099, -4.727], [6.15, 1.781, -4.726], [4.614, 4.441, -4.731], [-3.076, 7.099, -4.727], [-0.0, 1.774, -4.724], [-1.538, 4.438, -4.724], [0.0, 7.105, -4.728], [3.078, 1.781, -4.726], [1.538, 4.438, -4.724], [3.076, 7.103, -2.836], [6.152, 1.776, -2.836], [4.614, 4.44, -2.836], [-3.076, 7.103, -2.836], [0.0, 1.776, -2.836], [-1.538, 4.44, -2.836], [0.0, 7.103, -2.836], [3.076, 1.776, -2.836], [1.538, 4.44, -2.836], [0.0, 0.0, -2.205], [7.69, 2.664, -2.205], [6.152, 5.327, -2.205], [-1.538, 7.991, -2.205], [1.538, 2.664, -2.205], [0.0, 5.327, -2.205], [1.538, 7.991, -2.205], [4.614, 2.664, -2.205], [3.076, 5.327, -2.205], [0.0, 0.0, -0.312], [7.69, 2.664, -0.312], [6.152, 5.327, -0.312], [-1.538, 7.991, -0.312], [1.538, 2.664, -0.312], [0.0, 5.327, -0.312], [1.538, 7.991, -0.312], [4.614, 2.664, -0.312], [3.076, 5.327, -0.312], [3.076, 7.103, 0.312], [6.152, 1.776, 0.312], [4.614, 4.44, 0.312], [-3.076, 7.103, 0.312], [0.0, 1.776, 0.312], [-1.538, 4.44, 0.312], [0.0, 7.103, 0.312], [3.076, 1.776, 0.312], [1.538, 4.44, 0.312], [3.076, 7.103, 2.199], [6.152, 1.776, 2.199], [4.614, 4.44, 2.199], [-3.076, 7.103, 2.199], [0.0, 1.776, 2.199], [-1.538, 4.44, 2.199], [0.0, 7.103, 2.199], [3.076, 1.776, 2.199], [1.538, 4.44, 2.199], [1.538, 6.215, 2.83], [4.614, 0.888, 2.83], [3.076, 3.552, 2.83], [4.614, 6.215, 2.83], [7.69, 0.888, 2.83], [6.152, 3.552, 2.83], [-1.538, 6.215, 2.83], [1.538, 0.888, 2.83], [0.0, 3.552, 2.83], [1.538, 6.225, 4.734], [4.617, 0.881, 4.724], [3.074, 3.553, 4.732], [4.617, 6.219, 4.737], [7.686, 0.881, 4.724], [6.152, 3.556, 4.729], [-1.541, 6.219, 4.736], [1.538, 0.887, 4.719], [0.002, 3.553, 4.732], [3.081, 7.101, 5.365], [6.152, 1.778, 5.336], [4.61, 4.443, 5.352], [-3.076, 7.115, 5.363], [-0.006, 1.765, 5.331], [-1.535, 4.443, 5.352], [-0.006, 7.101, 5.365], [3.081, 1.765, 5.331], [1.538, 4.457, 5.348], [-0.009, 1.759, 7.21], [3.083, 1.759, 7.21], [6.151, 1.78, 7.218], [3.082, 7.097, 7.28], [-0.007, 7.098, 7.28], [-3.077, 7.123, 7.274], [1.537, 4.465, 7.247], [-1.536, 4.443, 7.246], [4.61, 4.442, 7.248], [1.537, 2.665, 7.752], [1.537, 8.006, 7.862], [-3.077, 5.341, 7.86], [4.608, 2.654, 7.841], [7.694, 2.655, 7.84], [3.08, 0.004, 7.922], [-0.006, 0.005, 7.922], [3.085, 5.319, 7.92], [-0.012, 5.32, 7.919], [1.536, 2.676, 9.566], [1.537, 8.024, 9.727], [-3.077, 5.355, 9.716], [4.595, 2.641, 9.727], [7.706, 2.643, 9.726], [3.084, 0.004, 9.903], [-0.011, 0.004, 9.904], [-0.024, 5.303, 9.903], [3.097, 5.301, 9.906], [0.072, 1.842, 10.332], [3.0, 1.842, 10.332], [0.081, 7.115, 10.481], [2.992, 7.113, 10.482], [6.152, 1.816, 10.445], [1.536, 4.353, 10.435], [4.72, 4.379, 10.401], [-1.646, 4.381, 10.401], [-3.076, 7.063, 10.547], [1.545, 2.714, 12.278], [1.528, 7.105, 12.529], [6.145, 3.553, 12.371], [-3.074, 6.829, 12.897], [3.604, 5.033, 13.313], [-0.53, 5.02, 13.315], [8.397, 1.02, 13.304], [3.896, 1.017, 13.32], [1.535, 2.992, 15.936], [6.147, 3.109, 15.868], [1.534, 7.048, 15.956], [-3.082, 7.02, 15.926], [-0.752, 5.028, 16.838], [3.817, 5.03, 16.836], [3.854, 1.056, 16.824], [8.444, 1.057, 16.82], [-0.778, 3.042, 18.256], [3.84, 3.04, 18.257], [-0.761, 7.039, 18.264], [3.826, 7.038, 18.263], [6.146, 5.048, 19.162], [1.534, 5.036, 19.181], [1.531, 1.032, 19.167], [6.147, 1.053, 19.172], [-0.773, 3.039, 21.703], [3.841, 3.045, 21.729], [-0.772, 7.041, 21.709], [3.836, 7.028, 21.727], [6.126, 5.045, 22.625], [1.553, 5.04, 22.631], [1.531, 1.036, 22.61], [6.148, 1.038, 22.608], [6.152, 3.009, 24.036], [1.526, 3.009, 24.04], [-3.081, 7.064, 24.056], [1.534, 7.069, 24.056], [3.842, 5.011, 25.108], [-0.774, 5.034, 24.795], [8.452, 1.014, 25.026], [3.842, 1.099, 25.047]]}}], "run_times": ["structure search with the learned potential PET-MAD (209 atoms): 855 s on 16 vCPUs (AMD EPYC).", "r²SCAN relaxation in our DFT code (209 atoms): 158 s on 16 vCPUs (AMD EPYC).", "r²SCAN single point in our DFT code (209 atoms): 622 s on 16 vCPUs (AMD EPYC)."]}